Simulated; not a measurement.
{"formula": "ScAg7Zn5", "space_group": "Imm2", "property": "electric field gradients and quadrupole couplings", "method": {"name": "r²SCAN", "program": "dft", "known_error": "In our tests on 74 crystals, 83 quadrupole couplings of various elements lay typically 10% from the measured ones, and within 25% four times in five, though small ones can be far off."}, "notes": ["The gradients are for atoms at rest. Vzz is the tensor's principal value of largest size. A coupling is the size of eQVzz/h, for the isotope's tabulated quadrupole moment Q (Stone, IAEA, INDC(NDS)-0833, 2021). A site's number counts its element's sites in the structure's order."], "values": {"sites": {"Sc": {"Vzz_1e21_V_per_m2": -0.61, "asymmetry": 0.54, "Vzz_axis": "along b (towards a neighbouring Ag)", "isotope": "45Sc", "quadrupole_coupling_size_MHz": 3.25, "highest_NQR_line_MHz": 0.675}, "Ag1": {"Vzz_1e21_V_per_m2": -1.24, "asymmetry": 0.58}, "Ag2": {"Vzz_1e21_V_per_m2": 1.62, "asymmetry": 0.27}, "Ag3": {"Vzz_1e21_V_per_m2": -3.78, "asymmetry": 0.68}, "Ag4": {"Vzz_1e21_V_per_m2": -4.65, "asymmetry": 0.07}, "Ag5": {"Vzz_1e21_V_per_m2": -1.84, "asymmetry": 0.03}, "Zn1": {"Vzz_1e21_V_per_m2": -1.94, "asymmetry": 0.08, "isotope": "67Zn", "quadrupole_coupling_size_MHz": 5.72, "highest_NQR_line_MHz": 1.71}, "Zn2": {"Vzz_1e21_V_per_m2": -1.67, "asymmetry": 0.32, "isotope": "67Zn", "quadrupole_coupling_size_MHz": 4.92, "highest_NQR_line_MHz": 1.45}}}, "structure": {"cell": {"a": 5.094, "b": 9.137, "c": 9.222}, "sites": [["Sc", "2a", 0, 0, 0], ["Ag", "2a", 0, 0, 0.3449], ["Ag", "2a", 0, 0, 0.6499], ["Ag", "2b", 0, 0.5, 0.2843], ["Ag", "4d", 0, 0.2996, 0.5088], ["Ag", "4d", 0, 0.3457, 0.0031], ["Zn", "2b", 0, 0.5, 0.7245], ["Zn", "8e", 0.2493, 0.2515, 0.7563]], "relaxed_in": "r²SCAN", "starting_structure": "a calculated one from the Alexandria database"}, "ground_state": {"method": "r²SCAN", "program": "dft", "energy_above_hull_meV_per_atom": 27, "magnetic_order": "none"}, "notes_on_the_results": {"notes": ["At Ag1, Ag2, Ag3, Ag4, Ag5, Zn1 and Zn2, a coarser mesh of k-points may change the gradient by up to a quarter, or by 0.04 × 10²¹ V/m² where it is small."]}, "run_times": {"this_property": ["r²SCAN single point with electric field gradients, 2 runs (13 atoms): 26 s (500 k-points) and 42 s (1,029 k-points) on 16 vCPUs (AMD EPYC)."]}}